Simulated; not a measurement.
{"formula": "In0.625Mo0.375P", "space_group": "F-43m", "property": "random alloy", "of": {"alloy": "In1-xMoxP", "x": 0.375}, "method": {"name": "r²SCAN+rVV10 on a special quasirandom cell of 64 atoms, at 0 K and without the entropy of mixing", "program": "The DFT code, and icet 4.0 for the arrangement", "known_error": "We have no test on such alloys, and in our tests on eight alloys of two metals, the mixing energy missed the measured or fitted one by 17 meV per atom on average, and by 48 in Cu–Au."}, "notes": ["Those differ slightly, which adds to the error of any difference between the runs, and can by itself fail a check.", "The cell's spins were started in the antiferromagnetic order that was found for MoP. No other start was tried, so a lower state may exist, and a real alloy's spins may be disordered. The mixing energy is taken from each end member's own lowest state, which for InP has no moments.", "In our tests on metals, r²SCAN made strong magnets' moments 14% too large on average, and gave moments to many that have no magnetic order, which can also shift a mixing energy.", "Without a U, r²SCAN's gap in a compound with moments on an open d shell can be several times too narrow, or missing.", "The distances are means over each shared site's 4 nearest atoms in the structure that is given, and leave out any bond that the cell has formed since."], "caution": "Some of these results are doubtful; see the notes after them.", "structure": {"cell": {"a": 5.661}, "sites": [[{"In": 0.625, "Mo": 0.375}, "4a", 0, 0, 0], ["P", "4c", 0.25, 0.25, 0.25]], "relaxed_in": "r²SCAN+rVV10", "starting_structure": "one between the relaxed InP and MoP, both begun in the structure of InP, which is a measured one from the Crystallography Open Database"}, "values": {"mixing_energy_meV_per_atom": 61.6, "interaction_parameter_eV_per_shared_site": 0.526, "formation_energy_eV_per_atom": -0.094, "net_spin_moment_μB_per_atom": null, "mean_sizes_of_spin_moments_in_atomic_spheres_μB": {"Mo": 0.34}, "density_g_per_cm3": 5.08, "volume_Å3_per_atom": 22.67, "volume_above_vegards_law_percent": -2.7, "mean_lengths_of_the_given_structures_bonds_Å": {"In–P": 2.56, "Mo–P": 2.41}}, "ground_state": {"method": "r²SCAN+rVV10", "program": "dft", "energy_above_hull_meV_per_atom": 399}, "notes_on_the_results": {"notes": ["The cell didn't keep the structure that is given, since its atoms lie 0.42 Å (rms) from their sites, so its values are those of a distorted form.", "The cell has no gap in r²SCAN+rVV10, so HSE06 wasn't run.", "By a learned potential, MoP would distort in this structure and gain 480 meV per atom. Its energy and volume leave that out, while the alloy's cell was free to distort, so the mixing energy may be too low, and the departure from Vegard's law may be the distortion's.", "Among measured and predicted phases the hull is of InP (F-43m) and MoP (P-6m2), and lies 337 meV per atom below the end members in this structure, from which the mixing energy is taken.", "The mixing energy takes the end members on the cell's own k-points, and would be 61.1 meV per atom with them on their usual meshes. In our tests on small cells of metals, the k-points left errors of up to 4 meV per atom in the mixing energy.", "The cell's net moment of 0.03 μB per atom doesn't count as a value, since it depends on how this one arrangement shares the atoms between the two directions of spin.", "Two Mo atoms in the cell lie only 2.64 Å apart, against 3.58 for the nearest two of In, so its values may be those of bonded pairs.", "The structure is the supercell's average, in InP's symmetry, and the atoms lie up to 0.86 Å from its sites. A learned potential took the relaxation's first steps, and DFT finished it.", "The formation energy is relative to fcc In, bcc Mo and black P (measured enthalpies usually start from red P or else from white P, which lies higher)."]}, "run_times": {"this_property": ["r²SCAN+rVV10 single point, 15 runs: from 4 s (2 atoms, 9×9×9 k-mesh) to 20 s (8 atoms, 432 k-points, spin-polarised, light settings) on 4 vCPUs, summing to 2.2 min.", "r²SCAN+rVV10 single point, 5 runs: from 10 s (8 atoms, 432 k-points, spin-polarised, light settings) to 35 s (8 atoms, 600 k-points, spin-polarised) on 16 vCPUs (AMD EPYC), summing to 81 s.", "r²SCAN+rVV10 single point (64 atoms, 75 k-points, spin-polarised): 5.4 min on 32 vCPUs (AMD EPYC).", "r²SCAN+rVV10 relaxation, 7 runs: from 5 s (4 atoms, 9×9×9 k-mesh, 3 steps) to 11 s (2 atoms, 13×13×13 k-mesh, spin-polarised, 5 steps) on 4 vCPUs, summing to 57 s.", "r²SCAN+rVV10 relaxation, 9 runs: from 9 s (2 atoms, 17×17×17 k-mesh, spin-polarised, 5 steps) to 28 s (8 atoms, 256 k-points, spin-polarised, 16 steps) on 16 vCPUs (AMD EPYC), summing to 2.5 min.", "r²SCAN+rVV10 single point with band energies, 2 runs (2 atoms, 6×6×6 k-mesh): 3 s (bands at 45 k-points) and 11 s (bands at 8 k-points) on 4 vCPUs (Intel Xeon).", "r²SCAN+rVV10 single point with band energies (8 atoms, 588 k-points, bands at 149 k-points, spin-polarised): 22 s on 16 vCPUs (AMD EPYC).", "The learned potential PET-MAD, first guess at the structure, which DFT may not use (2 atoms): 23 s on 4 vCPUs (AMD EPYC).", "r²SCAN+rVV10 relaxation, 9 runs: from 10 s (4 atoms, 9×9×9 k-mesh, 3 steps) to 35 min (64 atoms, 36 k-points, spin-polarised, 3 steps) on 16 vCPUs (AMD EPYC), summing to 67 min.", "r²SCAN+rVV10 single point, 2 runs (spin-polarised): 31 s (4 atoms, 2,916 k-points) and 56 s (8 atoms, 675 k-points) on 16 vCPUs (AMD EPYC).", "The learned potential PET-OMat, relaxations of the shaken end members, with the choice of their supercell (64 atoms): 3.1 min on 4 vCPUs (AMD EPYC).", "icet and the learned potential PET-OMat, search for a special quasirandom structure, and its relaxation to start DFT from (64 atoms): 1.8 min on 4 vCPUs (AMD EPYC).", "r²SCAN+rVV10 relaxation, unconverged, 4 runs (64 atoms, 36 k-points, spin-polarised): from 12 min (7 steps) to 18 min (6 steps) on 16 vCPUs (AMD EPYC), summing to 58 min.", "Together these used 38 vCPU-hours.", "Its runs, timed or not, include those on its pure end members."]}}